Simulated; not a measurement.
{"formula": "SnSbSe", "space_group": "R-3m", "property": "refractive index and optical absorption", "method": {"name": "r²SCAN+rVV10 by independent particles, moved to HSE06's gap, without excitons, local fields, phonons or spin–orbit coupling", "program": "dft", "known_error": "In our test on PbTe, whose gap spin–orbit coupling nearly closes, this method falsely made it a solar cell of 28% efficiency."}, "notes": ["Local fields would lower the index and the absorption most for light polarised perpendicular to its layers. In our tests on four layered semiconductors, that index less the one within the layers was 0.2 to 0.6 too high, so a large birefringence may be half the real one, and a small one many times too small or of the wrong sign. If p, d or f levels of Sb form a band edge, spin–orbit coupling mixes them, which can brighten a weak or forbidden transition, though not one that parity forbids.", "Coordinates of k are in the reciprocal axes of the conventional cell.", "The remaining notes are on the crystal's structure and ground state.", "The ground state's two gaps alone don't show whether spin–orbit coupling has inverted the bands."], "caution": "Some of these results are doubtful; see the notes after them.", "structure": {"cell": {"a": 4.16, "c": 35.794}, "sites": [["Sn", "6c", 0, 0, 0.0863], ["Sb", "6c", 0, 0, 0.3555], ["Se", "6c", 0, 0, 0.2092]], "relaxed_in": "r²SCAN+rVV10", "starting_structure": "a calculated one from the Alexandria database"}, "values": {"refractive_index_at_long_wavelengths": 5.25, "electronic_permittivity": 27.6, "refractive_index_at_589_nm": 4.68, "refractive_index_at_589_nm_by_polarisation": {"across c": 4.98, "along c": 4.05}, "birefringence_at_long_wavelengths": 0.809, "birefringence_at_589_nm": 0.925, "abbe_number": null, "onset_of_direct_absorption_at_1_per_μm_eV": 0.43, "onset_above_band_gap_eV": 0.2, "onset_of_direct_absorption_at_10_per_μm_eV": 0.9, "direct_absorption_at_589_nm_per_μm": 62, "efficiency_of_an_ideal_solar_cell_0.5_μm_thick_by_direct_absorption_percent": 2.0}, "ground_state": {"method": "r²SCAN+rVV10", "program": "dft", "energy_above_hull_meV_per_atom": 57, "magnetic_order": "none"}, "notes_on_the_results": {"notes": ["Spin–orbit coupling takes much of HSE06's gap, so this spectrum, which lacks it, may be far from the real one.", "Every transition is moved up by 0.05 eV, which makes the least direct gap 0.22 eV, as in HSE06. That is also its band gap.", "The transition across r²SCAN+rVV10's least direct gap, at the zone-boundary point k = (0, 0, 1.5), is weak: its Kane energy 2|p|²/m is 0.08 eV, as a mean over polarisations (0.00 across c and 0.24 along c). The first transition at that point whose mean Kane energy is 1 eV or more lies 1.74 eV higher.", "The polarisations' onsets lie close together: their spread, from where one reaches 1 per μm to where all do, is 0.01 eV.", "Up to 7 eV, the mean ε₂, smoothed by 0.1 eV, has peaks of 30 at 2.5 eV, 23 at 3.3 eV and 6.3 at 6.3 eV.", "Light of 589 nm lies above the direct gap, so the index there is the real part of a complex one, which we haven't tested and which can change fast with the wavelength. The mean index doesn't rise from 656 nm to 486, where it is 5.11 and 3.43, so it has no Abbe number.", "Sunlight (AM1.5G) offers 69.0 mA/cm² above the band gap of 0.22 eV, of which a film 500 nm thick on a mirror, with no reflection at its front, absorbs 67.3. With only the radiative loss of a perfect absorber with that gap, a film's efficiency would be 2.0%.", "Spin–orbit coupling, which is left out, narrows the least direct gap by 0.12 eV, and may move the onsets by as much. A solar cell's efficiency could be far from this one.", "Spin–orbit coupling may invert these bands, which would make this spectrum's edge false.", "The onsets share the error of HSE06's gap. In our tests on 27 semiconductors to which it gave under 1 eV, HSE06 missed the measured gap by 0.2 eV on average.", "The remaining notes are on the crystal's structure and ground state.", "In r²SCAN+rVV10, a gap as narrow as this crystal's is often half the real one, or less."]}, "run_times": {"this_property": ["HSE06 single point with band energies, 3 runs (6 atoms, 100 k-points): from 27 s (bands at 3 k-points) to 36 s (bands at 4 k-points) on 16 vCPUs (AMD EPYC), summing to 97 s.", "r²SCAN+rVV10 single point with independent-particle optics (6 atoms, 196 k-points, 77 bands, k·p interpolation between the k-points): 29 s on 4 vCPUs (AMD EPYC).", "r²SCAN+rVV10 single point with independent-particle optics (6 atoms, 196 k-points, 1 k-point for the optics, 9 empty bands): 17 s on 4 vCPUs (AMD EPYC).", "Together these used 29 vCPU-minutes."]}}